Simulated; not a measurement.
{"formula": "HoAsO4", "space_group": "I4_1/amd", "property": "lattice thermal conductivity", "of": {"temperature_K": 300}, "method": {"name": "the phonons' Boltzmann equation with three-phonon, four-phonon and isotope scattering, and wave-like tunnelling between branches, on forces from r²SCAN", "program": "Our DFT code, phono3py 4.13 and FourPhonon 1.3, with our own scripts for the force constants", "known_error": "In our test of r²SCAN near 300 K on 44 crystals that are bonded in three dimensions, it lay typically 13% above single crystals' measured values and 50% above polycrystals', and one in ten was off by a factor of 2."}, "notes": ["The conductivity is a mean over directions, for the perfect lattice as it is at 0 K, whether or not that survives to this temperature.", "The force constants were fitted to the forces in 76 randomly displaced supercells, with Born charges found by perturbation theory in our DFT code with r²SCAN.", "The strongest bonds set the cubic forces' share, which says little of a loosely held atom.", "The carriers' medians are weighted by the heat that each mode carries, and that of the free path needn't be the product of the other two. These medians follow whichever modes still carry the heat, so more scattering can raise them.", "Branches are counted from the lowest at each wavevector.", "The phonons' mesh has 686 wavevectors, and a listed mode's share of the heat is that of all its equivalent wavevectors together. The modes nearest Γ also stand for the longer waves that the mesh misses, so their shares, and those of the lowest frequencies, depend on the mesh.", "Tunnelling between branches is in the conductivity, and is left out of the shares of the heat and of the medians.", "The crystal is taken as perfectly ordered, and any mixing of its elements on one kind of site, as in a solid solution, would usually lower the conductivity, and greatly if their masses differ widely.", "The 4f levels of Ho, which scatter phonons and hold heat in a real crystal, are left out.", "Wavevectors q are in the reciprocal axes of the conventional cell.", "Our tests of these vibrations against measurement had no crystal with a partly filled 4f shell in the core.", "The remaining notes are on the crystal's structure and ground state.", "Ho is calculated as trivalent, with its 4f electrons held in the core, so their moment and levels are left out. Its PAW file is pslibrary's, regenerated with an added f projector that was set by agreement with VASP.", "The gap in r²SCAN is usually too narrow, but the 4f levels that are left out, above all Pr's and Tb's, can really lie inside a wide gap, and make the real one narrower still."], "caution": "The crystal's structure or ground state is in some doubt; see the notes after the results.", "values": {"conductivity_W_per_m_K": 11, "conductivity_by_axis_W_per_m_K": {"a": 10, "b": 10, "c": 13}, "isotopically_pure_conductivity_W_per_m_K": 11, "conductivity_in_100_nm_grains_W_per_m_K": 6.8, "conductivity_by_axis_within_one_100_nm_grain_W_per_m_K": {"a": 6.3, "b": 6.3, "c": 7.7}, "frequency_below_which_heat_is_carried_in_100_nm_grains_cm-1": {"50%": 82, "90%": 200}, "percent_of_heat_by_the_lowest_three_branches_in_100_nm_grains": 68, "lattice_thermal_diffusivity_mm2_per_s": 4.7, "isochoric_heat_capacity_MJ_per_m3_K": 2.37, "heat_carriers": {"median_free_path_nm": 52, "median_speed_km_per_s": 3.1, "median_lifetime_ps": 16, "percent_of_heat_capacity_that_carries_half_the_heat": 1.4}, "frequency_below_which_heat_is_carried_cm-1": {"50%": 65, "90%": 159}, "percent_of_heat_by_frequency_cm-1": {"0 to 50": 32, "50 to 100": 44, "100 to 150": 11, "150 to 200": 6, "200 to 250": 1, "250 to 300": 1, "over 300": 4}, "percent_of_heat_by_branch": {"1": 36, "2": 25, "3": 19, "4": 2, "5": 2, "6": 3, "7 to 36": 14}, "modes_that_carry_the_most_heat": [{"branch": 3, "at": "q = (1/7, 0, 1/7)", "equivalent_wavevectors": 8, "frequency_cm-1": 65, "speed_km_per_s": 6.3, "lifetime_ps": 24, "percent_of_heat": 4.4}, {"branch": 2, "at": "q = (1/7, 0, 0)", "equivalent_wavevectors": 4, "frequency_cm-1": 22, "speed_km_per_s": 3.2, "lifetime_ps": 140, "percent_of_heat": 3.7}, {"branch": 1, "at": "q = (1/7, 0, 1/7)", "equivalent_wavevectors": 8, "frequency_cm-1": 28, "speed_km_per_s": 2.9, "lifetime_ps": 83, "percent_of_heat": 3.3}, {"branch": 1, "at": "q = (1/7, 0, 0)", "equivalent_wavevectors": 4, "frequency_cm-1": 12, "speed_km_per_s": 1.8, "lifetime_ps": 410, "percent_of_heat": 3.2}, {"branch": 3, "at": "q = (1/7, 1/7, 1/7)", "equivalent_wavevectors": 8, "frequency_cm-1": 72, "speed_km_per_s": 5.9, "lifetime_ps": 19, "percent_of_heat": 2.7}, {"branch": 3, "at": "q = (0, 0, 1/7)", "equivalent_wavevectors": 2, "frequency_cm-1": 55, "speed_km_per_s": 7.0, "lifetime_ps": 33, "percent_of_heat": 2.4}, {"branch": 3, "at": "q = (1/7, 0, 0)", "equivalent_wavevectors": 4, "frequency_cm-1": 43, "speed_km_per_s": 6.1, "lifetime_ps": 25, "percent_of_heat": 2.3}, {"branch": 2, "at": "q = (1/7, 0, 1/7)", "equivalent_wavevectors": 8, "frequency_cm-1": 40, "speed_km_per_s": 3.9, "lifetime_ps": 30, "percent_of_heat": 2.1}], "heat_capacity_weighted_anharmonic_linewidth_percent_of_frequency": 1.3, "cubic_forces_at_classical_thermal_displacements_percent_of_harmonic": 14, "four_phonon_percent_of_heat_carrying_phonons_scattering": 5, "tunnelling_percent_of_conductivity": 3}, "structure": {"origin_choice": 2, "cell": {"a": 7.027, "c": 6.264}, "sites": [["Ho", "4a", 0, 0.75, 0.125], ["As", "4b", 0, 0.25, 0.375], ["O", "16h", 0, 0.068, 0.1995]], "relaxed_in": "r²SCAN", "starting_structure": "a calculated one from the Materials Project"}, "ground_state": {"method": "r²SCAN", "program": "our DFT code", "energy_above_hull_meV_per_atom": 0, "magnetic_order_without_4f_moments": "none"}, "notes_on_the_results": {"notes": ["The conductivity would be 5% higher without four-phonon scattering, and 2% higher in the relaxation-time approximation.", "Our own correction for the longest sound waves, which phono3py's mesh samples poorly, gives 12% of the conductivity.", "The grains' walls are taken to scatter every phonon. The conductivity in grains includes 0.29 W/(m K) of tunnelling, which was calculated again with the walls' scattering added to the modes' widths. The values by axis within one grain include tunnelling.", "By the fitted force constants, the lowest optical mode at Γ is 93 cm⁻¹, moving the atoms mostly perpendicular to c, with 100% of its kinetic energy on O; and the lowest mode of the waves that double the cell, at the zone-boundary point q = (0, 0, 1), is 56 cm⁻¹, moving the atoms mostly perpendicular to c, with 64% of its kinetic energy on Ho, 21% on As and 15% on O. A mode can be low because its atoms are heavy, so these shares needn't show which atom is held most loosely.", "A separate calculation of its harmonic spectrum, by frozen waves, found no imaginary mode at its own wavevectors.", "The remaining notes are on the crystal's structure and ground state.", "Only estimates put some other structures of this formula higher, so one may still be lower. They rest partly on a stored DFT result in our DFT code's r²SCAN+rVV10, shifted by a fit to the scale of our DFT code's r²SCAN, and partly on a structure that a learned potential relaxed, and DFT didn't."]}, "run_times": {"this_property": ["Drawing of randomly displaced supercells: 1 s on 4 vCPUs (Intel Xeon).", "Our DFT code, r²SCAN single point, 50 runs: from 9 s (48 atoms, 4 k-points) to 49 s (48 atoms, 12 k-points) on 4 vCPUs, summing to 19 min.", "Our DFT code, r²SCAN single point, 30 runs: from 8 s to 28 s (both of those: 60 atoms, 9 k-points) on 16 vCPUs, summing to 6.0 min.", "Our DFT code, r²SCAN DFPT permittivity and Born charges with their ground state (12 atoms, 4×4×4 k-mesh, 4×4×4 k-mesh for the field's response in a reduced basis, 8×8×8 k-mesh for the sum of the electric susceptibility): 1.9 min on 4 vCPUs (Intel Xeon 6975P-C).", "phono3py and FourPhonon, phonon Boltzmann transport with three-phonon scattering and randomly sampled four-phonon processes, after a fit of force constants to given forces (12 atoms, 686 three-phonon q-points): 3.1 min on 16 vCPUs (Intel Xeon).", "Together these used 3.8 vCPU-hours."]}}